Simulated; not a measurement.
{"formula": "YFeAl2", "space_group": "Cmcm", "property": "plasma frequency and Fermi velocity", "method": {"name": "r²SCAN", "program": "The DFT code and BoltzTraP2 26.3.1", "known_error": "In our tests on 28 metals, its plasma frequencies missed the measured ones by 13% in the median and were mostly too high, most of all in the magnets Fe and FeSn, at 1.7 and 2.6 times the measured."}, "notes": ["BoltzTraP2 interpolated the bands from 228 irreducible k-points. The sums over the Fermi surface are at 300 K, without spin–orbit coupling. The plasma frequency is Drude's, unscreened. All electrons are taken to have one mean free path λ, which isn't calculated. Correlations that make electrons heavier are left out.", "These are the figures of the magnetic order that is given, and can change much with that order.", "The remaining notes are on the crystal's structure and ground state.", "r²SCAN puts the magnetic metals Cr, Fe and Co too low in energy beside many of their compounds, so one that has been made can seem unstable, most of all where that element is among its competing phases.", "r²SCAN can give a metal moments that are too large, or that the real one lacks, and can choose the wrong order."], "values": {"plasma_frequency_eV": 3.43, "rms_fermi_velocity_1e5_m_per_s": 3.89, "resistivity_times_mean_free_path_1e-16_ohm_m2": 18.1, "lowest_plasma_frequency_eV": 3.01, "highest_plasma_frequency_eV": 4.01, "resistivity_times_mean_free_path_along_best_axis_1e-16_ohm_m2": 14.1, "resistivity_times_mean_free_path_along_worst_axis_1e-16_ohm_m2": 22.1, "spin_polarisation_of_current_percent": 28}, "structure": {"cell": {"a": 4.086, "b": 10.35, "c": 6.977}, "sites": [["Y", "4c", 0, 0.0673, 0.25], ["Fe", "4c", 0, 0.7885, 0.25], ["Al", "8f", 0, 0.3498, 0.0559]], "relaxed_in": "r²SCAN", "starting_structure": "a calculated one from the Alexandria database"}, "ground_state": {"method": "r²SCAN", "program": "dft", "energy_above_hull_meV_per_atom": 105, "magnetic_order": "ferromagnetic"}, "notes_on_the_results": {"notes": ["The plasma frequency is 4.01 eV along a, 3.20 along b and 3.01 along c, with a root mean square of 3.43.", "The resistivity times λ is 14.1 × 10⁻¹⁶ Ω m² along a, 20.1 along b and 22.1 along c, with a harmonic mean of 18.1.", "The mean plasma frequency is 2.75 eV for the majority spin and 2.05 eV for the minority spin, which add in squares. In these sums the two spins have 0.17 and 0.38 states per eV and atom, with root-mean-square velocities of 5.61 and 2.79 × 10⁵ m/s. With one relaxation time, the current's spin polarisation is 28%, in favour of the majority spin."]}, "run_times": {"this_property": ["r²SCAN single point with band energies, 3 runs (8 atoms, 768 k-points, spin-polarised): from 19 s (bands at 102 k-points) to 22 s (bands at 228 k-points) on 16 vCPUs (AMD EPYC), summing to 62 s.", "BoltzTraP2, band interpolation and Boltzmann transport, 2 runs (8 atoms): 8 s (10 bands, 102 irreducible k-points) and 9 s (11 bands, 228 irreducible k-points) on 4 vCPUs (Intel Xeon).", "Together these used 18 vCPU-minutes."]}}